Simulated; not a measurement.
{"material": "amorphous Hf₂Lu₂O₇ on 4H-SiC", "family": "amorphous insulators on GaN and silicon carbide", "design": {"channel": "4H-SiC", "host": "Hf", "guest": "Lu", "share": 0.5, "nitrogen": 0}, "what": "one cell of amorphous Hf₂Lu₂O₇", "formula": "Hf18Lu18O63", "method": "Quenched from the melt with the learned potential PET-MAD, which also gave the vibrations, and relaxed with its cell in r²SCAN (our DFT code). The gap with vibrations is from one snapshot, so its difference from the gap at rest is noisy. A gap is at Γ. It passes over one filled level for every 20 anions, and up to as many empty ones that are spread over fewer than ten atoms. The optical permittivity is from r²SCAN in VASP.", "check_against_measurements": {"summary": "Barriers for holes were compared with 18 photoemission values from three groups, mostly of simple oxides on GaN. A change of insulator within one group's values was 0.63 eV off, against 1.03 eV for predicting no change, but among the metal oxides alone it was hardly better than predicting no change. Barriers for electrons failed the same check (1.6 eV off, no better than no change), and oxynitrides, the interface's own dipole and the other properties are unchecked.", "properties": {"barrier for holes": {"bar": "missed, with an error in a change of 0.63 eV, where 0.5 was allowed and predicting no change gives 1.03", "least_change_taken_as_resolved": "0.65 eV"}}, "failed": {"barrier for electrons": "an error in a change of 1.63 eV, against a bar of 0.50 and 1.60 for predicting no change"}}, "known_limit": "Against 12 measured cases on GaN and SiC, ten of this method's conduction edges were within about 0.8 eV, as often high as low. MgO's was about 3 eV too low, and that of an oxide of Al and Ti 1.5 eV too high. So a change in the barrier for electrons between insulators was no better than predicting none.", "caveats": ["By our own rule, a cell is partly crystallised if its cations' strongest Bragg peak is over half a perfect crystal's. Glassy ones have 0.15 to 0.4 of it, and some lie between.", "The hybrid's gaps of these glasses can miss those of real films by about 2 eV either way. Silica's is 9.9 eV against a measured 8.9 (Afanas'ev and Stesmans, 2000), and MgO's barriers on GaN are 2.3 eV for holes and 0.1 for electrons, against a measured 1.2 and 2.8 (Supardan and colleagues, 2019)."], "quench_ps": 14.4, "partly_crystallised": false, "density_g_cm3": 9.031, "optical_permittivity_zz": 3.829, "gap_ev": {"r2scan": 4.358, "hse06": 5.502, "dielectric_dependent_pbe0": 6.347, "dielectric_dependent_pbe0_with_vibrations": 6.032}, "cations": {"Hf": {"anions_around": 6.111, "median_bond_angstrom": 2.092}, "Lu": {"anions_around": 6.333, "median_bond_angstrom": 2.241}}, "largest_force_left_ev_angstrom": 0.036, "structure_from_learned_potential": {"lattice_angstrom": [[11.058, 0.0, 0.0], [0.0, 11.058, 0.0], [0.0, 0.0, 11.058]], "sites_fractional": [["O", 0.5105, 0.3956, 0.1709], ["Hf", 0.1698, 0.0912, 0.4219], ["Hf", 0.5374, 0.119, 0.8874], ["O", 0.4968, 0.3138, 0.9295], ["O", 0.6296, 0.9226, 0.4344], ["O", 0.9525, 0.7188, 0.2159], ["O", 0.6108, 0.1559, 0.0689], ["Hf", 0.6446, 0.3359, 0.545], ["O", 0.2435, 0.1668, 0.2693], ["O", 0.5633, 0.6659, 0.1413], ["Lu", 0.5952, 0.5589, 0.769], ["O", 0.5013, 0.4172, 0.6443], ["O", 0.8128, 0.2711, 0.003], ["O", 0.2623, 0.533, 0.6191], ["O", 0.6499, 0.9006, 0.6757], ["Hf", 0.6412, 0.3387, 0.0491], ["O", 0.4119, 0.9361, 0.301], ["O", 0.6921, 0.4583, 0.9139], ["Lu", 0.7806, 0.8626, 0.2837], ["O", 0.4531, 0.6314, 0.3735], ["O", 0.4031, 0.5203, 0.8362], ["Hf", 0.8071, 0.316, 0.7976], ["O", 0.9985, 0.4494, 0.5794], ["O", 0.6883, 0.1843, 0.809], ["Lu", 0.7867, 0.8675, 0.8216], ["O", 0.9033, 0.6807, 0.5146], ["O", 0.9819, 0.2595, 0.8029], ["O", 0.4223, 0.8658, 0.0674], ["Lu", 0.8296, 0.5663, 0.0034], ["Lu", 0.0162, 0.0698, 0.78], ["Hf", 0.0687, 0.3814, 0.9245], ["Lu", 0.9201, 0.3281, 0.169], ["O", 0.1881, 0.7551, 0.2538], ["O", 0.6511, 0.966, 0.9301], ["O", 0.4065, 0.9284, 0.584], ["O", 0.7665, 0.6826, 0.7172], ["O", 0.4311, 0.9769, 0.8286], ["Hf", 0.4782, 0.833, 0.7233], ["O", 0.7211, 0.6836, 0.3504], ["O", 0.8477, 0.9068, 0.4582], ["O", 0.0829, 0.9436, 0.3658], ["Lu", 0.2195, 0.6361, 0.7811], ["Hf", 0.4813, 0.0287, 0.4456], ["O", 0.5953, 0.159, 0.5188], ["Lu", 0.9024, 0.3029, 0.4402], ["Lu", 0.7475, 0.0388, 0.5663], ["Hf", 0.4898, 0.0274, 0.1618], ["O", 0.2315, 0.2856, 0.6776], ["Lu", 0.8937, 0.5889, 0.3473], ["Lu", 0.1314, 0.6256, 0.1128], ["O", 0.1751, 0.004, 0.1002], ["Hf", 0.4156, 0.5307, 0.513], ["O", 0.1435, 0.7918, 0.0133], ["O", 0.7363, 0.4399, 0.6786], ["Lu", 0.368, 0.4602, 0.0244], ["Lu", 0.3792, 0.7451, 0.2355], ["O", 0.2875, 0.4138, 0.4178], ["O", 0.3165, 0.6014, 0.1279], ["O", 0.3074, 0.7964, 0.804], ["O", 0.6458, 0.9296, 0.1606], ["Lu", 0.794, 0.0631, 0.0513], ["Hf", 0.2724, 0.9134, 0.9551], ["O", 0.8526, 0.2025, 0.2901], ["Lu", 0.6091, 0.5339, 0.2829], ["O", 0.4461, 0.1861, 0.7405], ["Hf", 0.3857, 0.3064, 0.298], ["O", 0.2489, 0.3088, 0.9202], ["Lu", 0.0098, 0.86, 0.5465], ["Hf", 0.1623, 0.3836, 0.547], ["O", 0.9038, 0.9589, 0.172], ["Hf", 0.5995, 0.7942, 0.0253], ["Hf", 0.0693, 0.8813, 0.1901], ["Hf", 0.2235, 0.1838, 0.0821], ["O", 0.3298, 0.1325, 0.493], ["O", 0.0494, 0.701, 0.707], ["O", 0.8979, 0.9527, 0.6779], ["O", 0.7489, 0.433, 0.4275], ["Hf", 0.3746, 0.345, 0.7769], ["O", 0.9942, 0.4844, 0.0643], ["O", 0.99, 0.4296, 0.3184], ["Lu", 0.3023, 0.0667, 0.6851], ["O", 0.3832, 0.098, 0.0258], ["O", 0.7539, 0.4621, 0.1553], ["O", 0.1914, 0.038, 0.8499], ["O", 0.9264, 0.4859, 0.8384], ["Hf", 0.917, 0.5852, 0.6746], ["O", 0.0575, 0.2481, 0.0529], ["O", 0.5159, 0.4001, 0.4148], ["O", 0.1285, 0.0158, 0.5983], ["O", 0.557, 0.7324, 0.8595], ["O", 0.9015, 0.9997, 0.9112], ["O", 0.2846, 0.3447, 0.1527], ["O", 0.0814, 0.236, 0.4724], ["Lu", 0.7047, 0.7575, 0.5339], ["O", 0.8057, 0.2323, 0.599], ["O", 0.491, 0.156, 0.293], ["O", 0.7738, 0.7476, 0.9859], ["O", 0.1764, 0.5306, 0.9316], ["O", 0.5185, 0.6699, 0.6146]]}, "structure_after_r2scan": {"lattice_angstrom": [[11.227, -0.208, 0.376], [-0.208, 10.853, 0.165], [0.376, 0.165, 11.141]], "sites_fractional": [["O", 0.5322, 0.3812, 0.1804], ["Hf", 0.1741, 0.0916, 0.4294], ["Hf", 0.5326, 0.1205, 0.8888], ["O", 0.4878, 0.3086, 0.9428], ["O", 0.6415, 0.9341, 0.4063], ["O", 0.9363, 0.7208, 0.1915], ["O", 0.6003, 0.1402, 0.0663], ["Hf", 0.6385, 0.3357, 0.5499], ["O", 0.2477, 0.1657, 0.2717], ["O", 0.5412, 0.6418, 0.1249], ["Lu", 0.6004, 0.5612, 0.7737], ["O", 0.5053, 0.4267, 0.652], ["O", 0.811, 0.2546, 0.0552], ["O", 0.2641, 0.5406, 0.626], ["O", 0.6494, 0.9056, 0.6535], ["Hf", 0.6471, 0.3245, 0.0449], ["O", 0.4091, 0.9222, 0.308], ["O", 0.6712, 0.484, 0.9435], ["Lu", 0.772, 0.8582, 0.265], ["O", 0.4417, 0.6292, 0.3693], ["O", 0.4158, 0.5205, 0.8545], ["Hf", 0.8261, 0.3164, 0.774], ["O", 0.006, 0.4394, 0.6102], ["O", 0.6949, 0.2257, 0.8617], ["Lu", 0.7748, 0.8747, 0.7957], ["O", 0.9021, 0.6606, 0.5038], ["O", 0.9892, 0.2521, 0.8119], ["O", 0.4148, 0.8572, 0.0676], ["Lu", 0.8286, 0.5732, 0.0133], ["Lu", 0.0256, 0.0641, 0.7598], ["Hf", 0.061, 0.3745, 0.9353], ["Lu", 0.9146, 0.3105, 0.1979], ["O", 0.1658, 0.7526, 0.2494], ["O", 0.6444, 0.9691, 0.9123], ["O", 0.4104, 0.9326, 0.5817], ["O", 0.7652, 0.6909, 0.7095], ["O", 0.43, 0.9804, 0.8206], ["Hf", 0.4798, 0.8351, 0.7164], ["O", 0.7102, 0.6808, 0.3482], ["O", 0.8495, 0.8834, 0.4355], ["O", 0.0815, 0.9536, 0.3578], ["Lu", 0.1956, 0.6534, 0.7685], ["Hf", 0.4913, 0.0259, 0.4371], ["O", 0.6046, 0.1596, 0.5074], ["Lu", 0.919, 0.3227, 0.4718], ["Lu", 0.7732, 0.0543, 0.5059], ["Hf", 0.4804, 0.016, 0.1579], ["O", 0.2491, 0.2792, 0.6894], ["Lu", 0.8791, 0.5824, 0.329], ["Lu", 0.1198, 0.6243, 0.1007], ["O", 0.1758, 0.0101, 0.096], ["Hf", 0.4203, 0.5329, 0.5203], ["O", 0.1348, 0.7997, 0.0095], ["O", 0.7416, 0.4483, 0.6803], ["Lu", 0.4222, 0.4889, 0.0479], ["Lu", 0.3546, 0.7374, 0.2373], ["O", 0.2947, 0.4059, 0.4337], ["O", 0.2965, 0.5984, 0.1216], ["O", 0.3122, 0.7904, 0.8085], ["O", 0.6359, 0.9167, 0.1473], ["Lu", 0.7859, 0.0542, 0.0304], ["Hf", 0.2733, 0.9205, 0.9497], ["O", 0.8629, 0.1824, 0.3619], ["Lu", 0.6041, 0.5331, 0.2807], ["O", 0.4633, 0.1985, 0.7415], ["Hf", 0.3896, 0.2946, 0.3087], ["O", 0.2365, 0.3069, 0.9277], ["Lu", 0.0057, 0.8539, 0.5289], ["Hf", 0.1742, 0.3785, 0.571], ["O", 0.9001, 0.9719, 0.1593], ["Hf", 0.5918, 0.7883, 0.0166], ["Hf", 0.0606, 0.8869, 0.1836], ["Hf", 0.2301, 0.1969, 0.088], ["O", 0.3405, 0.1424, 0.4798], ["O", 0.0367, 0.7154, 0.6921], ["O", 0.8994, 0.9666, 0.6454], ["O", 0.7553, 0.4276, 0.4369], ["Hf", 0.3791, 0.3488, 0.8031], ["O", 0.9847, 0.4738, 0.0713], ["O", 0.9917, 0.4329, 0.3241], ["Lu", 0.3169, 0.0777, 0.6796], ["O", 0.3803, 0.0899, 0.0202], ["O", 0.7674, 0.476, 0.1793], ["O", 0.1924, 0.0311, 0.8358], ["O", 0.91, 0.48, 0.8437], ["Hf", 0.9088, 0.5872, 0.671], ["O", 0.0619, 0.2504, 0.0829], ["O", 0.5203, 0.4007, 0.4236], ["O", 0.1445, 0.999, 0.5931], ["O", 0.5607, 0.7403, 0.8498], ["O", 0.8946, 0.9969, 0.8853], ["O", 0.3163, 0.3464, 0.1551], ["O", 0.0881, 0.2335, 0.4963], ["Lu", 0.7057, 0.7587, 0.527], ["O", 0.8006, 0.2303, 0.6174], ["O", 0.4937, 0.1476, 0.2858], ["O", 0.7644, 0.7537, 0.9779], ["O", 0.1503, 0.5364, 0.9109], ["O", 0.5216, 0.6744, 0.6099]]}, "run_times": ["r²SCAN and HSE06 on the channel's crystal in our DFT code (8 atoms): 8 s on 16 vCPUs (Intel Xeon).", "melt, quench and vibrations of the glass with PET-MAD, 6 runs (99 atoms): 1,200 to 2,535 s each on 4 vCPUs (AMD EPYC, Intel Xeon).", "r²SCAN relaxation of the glass in our DFT code, 6 runs (99 atoms): 207 to 644 s each on 16 vCPUs (AMD EPYC, Intel Xeon).", "levels of the glass in our DFT code, once with HSE06 and twice with dielectric-dependent PBE0, 6 runs (99 atoms): 538 to 1,775 s each on 16 vCPUs (AMD EPYC, Intel Xeon).", "melt and quench of the insulator on the channel with PET-MAD, 10 runs (268 atoms): 843 to 1,823 s each on 16 vCPUs (AMD EPYC, Intel Xeon).", "r²SCAN relaxation of the stack in our DFT code, 10 runs (364 atoms): 290 to 634 s each on 16 vCPUs (Intel Xeon)."]}